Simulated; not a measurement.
{"formula": "P3N3Cl3F3", "space_group": "Cmc2_1", "property": "lattice thermal conductivity", "of": {"temperature_K": 300}, "method": {"name": "the phonons' Boltzmann equation with three-phonon, four-phonon and isotope scattering, and wave-like tunnelling between branches, on forces from r²SCAN+rVV10", "program": "The DFT code, phono3py 4.13 and FourPhonon 1.3, with our own scripts for the force constants", "known_error": "In our tests near 300 K, some in PBEsol, crystals that were too anharmonic for this method or had imaginary modes came out at 0.3 to 4 times the measured value."}, "notes": ["An element's sites are numbered in the order in which the structure lists them.", "Wavevectors q are in the reciprocal axes of the conventional cell.", "The remaining notes are on the crystal's structure and ground state.", "In a crystal of molecules, the gap in r²SCAN+rVV10 was typically 35 to 45% narrower than by G₀W₀ in our tests."], "caution": "Some of these results are doubtful; see the notes after them.", "values": {"conductivity_W_per_m_K": null}, "structure": {"cell": {"a": 12.408, "b": 9.254, "c": 7.467}, "sites": [["P", "4a", 0, 0.1639, 0], ["P", "8b", 0.1109, 0.3087, 0.2621], ["N", "4a", 0, 0.3639, 0.3408], ["N", "8b", 0.1089, 0.1999, 0.0991], ["Cl", "4a", 0, 0.2442, 0.7529], ["Cl", "8b", 0.2079, 0.4738, 0.2092], ["F", "4a", 0, 0.0005, 0.9563], ["F", "8b", 0.1742, 0.2357, 0.4153]], "relaxed_in": "r²SCAN+rVV10", "starting_structure": "a measured one from the Crystallography Open Database"}, "ground_state": {"method": "r²SCAN+rVV10", "program": "dft", "energy_above_hull_meV_per_atom": 24, "magnetic_order": "none"}, "notes_on_the_results": {"notes": ["The conductivity isn't settled, since the calculation gives its phonons a mean width of 14.9% of their frequencies, which is too wide for the method, whose limit is 8%. That width may be the method's error, since the crystal has stiff bonds, with phonons up to 1294 cm⁻¹, and where such bonds swing, as in a molecular ion, this method can overstate four-phonon scattering. Without four-phonon scattering, whose calculated rates are unsure once they are so high, the mean width would be 3.4%. The fitted force constants give no imaginary phonon.", "Much of the heat would pass by tunnelling between modes, which this method overestimates in a crystal of weakly bound layers, chains or molecules. The solution itself came to 0.37 W/(m K), as a mean over directions. That and the figures below may be far off, and count as no values. In our tests, crystals that were too anharmonic mostly came out at 0.4 to 0.9 times their measured conductivities, but CuI at 4 times. The force constants were fitted to the forces in 70 randomly displaced supercells, with Born charges found by perturbation theory with r²SCAN.", "By direction, the solution came to 0.38 W/(m K) along a, 0.35 along b and 0.37 along c. The lowest isn't settled, since much of it is tunnelling between modes, which this method overestimates across weakly bound layers or chains. The middle principal value, 0.37, may be too high, since 74% of it is tunnelling between modes, which this method overestimates across weakly bound chains or molecules.", "The heat capacity is 1.59 MJ/(m³ K). In displacements as large as classical thermal motion's, the cubic forces are 13% of the harmonic ones. The strongest bonds set that figure, which says little of a loosely held atom. Over all the modes, most of which carry little heat, the phonons' widths are on average 14.9% of their frequencies, and would be 3.4% without four-phonon scattering. Four-phonon collisions make 49% of the scattering of those that carry the heat.", "Half of the heat is carried by phonons below 28 cm⁻¹, and nine tenths below 580, in a spectrum that reaches 1294 and whose widest gap runs from 965 to 1180. Half is carried by free paths of over 1.1 nm, in modes that hold 1.2% of the heat capacity. Half is carried by phonons that are faster than 1.3 km/s, and half by those that live longer than 1.3 ps. These medians follow whichever modes still carry the heat, so more scattering can raise them.", "By frequency, in steps of 100 cm⁻¹ from zero, the shares of the heat are 79, 0, 4, 2, 1, 6 and 3%, with 4% above 700. By branch, counted from the lowest at each wavevector, the first 6 carry 16, 23, 20, 4, 4 and 2%, and the other 66 together 31%.", "These are the 8 modes with the largest shares of the heat on this mesh of 210 wavevectors, each with its number of equivalent wavevectors, its frequency, speed and lifetime, and their joint share: branch 3 at q = (0, 1/5, 0), ×2, 21 cm⁻¹, 2.8 km/s, 3.2 ps, 4.8%; branch 3 at q = (0, 0, 1/7), ×2, 22 cm⁻¹, 3.1 km/s, 2.9 ps, 4.5%; branch 3 at q = (1/3, 0, 0), ×2, 27 cm⁻¹, 2.6 km/s, 2.5 ps, 4.1%; branch 2 at q = (1/3, 0, 1/7), ×4, 20 cm⁻¹, 1.8 km/s, 2.6 ps, 3.2%; branch 2 at q = (0, 0, 1/7), ×2, 12 cm⁻¹, 1.8 km/s, 6.2 ps, 3.2%; branch 2 at q = (0, 1/5, 1/7), ×4, 20 cm⁻¹, 1.9 km/s, 2.5 ps, 3.0%; branch 2 at q = (0, 1/5, 0), ×2, 14 cm⁻¹, 1.9 km/s, 4.0 ps, 2.9%; branch 2 at q = (1/3, 1/5, 1/7), ×8, 25 cm⁻¹, 1.6 km/s, 1.3 ps, 2.3%. The modes nearest Γ also stand for the longer waves that the mesh misses, so their shares, and those of the lowest frequencies, depend on the mesh. The four-phonon rates are sampled at random, so the lifetime and share of a mode that is scattered mostly that way can be far off.", "It would be 35% higher without four-phonon scattering, the same with one isotope of each element, and the same by relaxation times, which treat every collision as resisting the flow. Tunnelling between modes gives 77% of it, or 0.29 W/(m K), which is left out of the shares of the heat above. Our own correction for the longest sound waves, which phono3py's mesh samples poorly, gives 3% of the conductivity. In grains of 100 nm, whose walls scatter every phonon, it is 0.37 W/(m K), or 100% as much. That includes 0.29 W/(m K) of tunnelling, which was calculated again with the walls' scattering added to the modes' widths. Of the heat in those grains, tunnelling aside, half is carried below 29 cm⁻¹ and nine tenths below 582, and the lowest three branches carry 58%. Tunnelling isn't calculated again for the mean values without four-phonon scattering and with one isotope of each element, but is held at 0.29 W/(m K).", "By the fitted force constants, the lowest optical mode at Γ is 39 cm⁻¹, with 55% of its kinetic energy on Cl (46% on Cl2), 27% on F (22% on F2) and 12% on P (11% on P2); and the lowest mode of the waves that double the cell, at q = (1/2, 1/2, 0), is 24 cm⁻¹, with 33% of its kinetic energy on Cl (19% on Cl2 and 14% on Cl1), 30% on F (15% on F2 and 15% on F1), 24% on P (18% on P2) and 12% on N. Under 40 cm⁻¹ the fit can be off by tens of cm⁻¹, and can hide a weak instability. A mode can be low because its atoms are heavy, so these shares needn't show which atom is held most loosely.", "At 300 K its phonons are strongly damped. Heat then also shifts their frequencies, which is left out, and can change the value by a third or more. The widths and the four-phonon share may be too high, and the conductivity too low, since the crystal has stiff bonds, with phonons up to 1294 cm⁻¹, and where such bonds swing, as in a molecular ion, this method can overstate four-phonon scattering.", "A separate calculation of its harmonic spectrum, by frozen waves, found no imaginary mode at its own wavevectors.", "The remaining notes are on the crystal's structure and ground state.", "Its volume ends 9% smaller than in the measured structure from which it began. The calculation leaves out thermal and zero-point expansion."]}, "run_times": {"this_property": ["Drawing of randomly displaced supercells: 2 s on 4 vCPUs (Intel Xeon).", "r²SCAN+rVV10 single point, 74 runs: from 5 s (96 atoms, 2 k-points) to 41 s (120 atoms, 2 k-points) on 16 vCPUs, summing to 19 min.", "r²SCAN DFPT permittivity and Born charges with their ground state (24 atoms, 3×3×3 k-mesh, further k-points of its own for the field's response): 20 s on 16 vCPUs (Intel Xeon).", "phono3py and FourPhonon, phonon Boltzmann transport with three-phonon scattering and randomly sampled four-phonon processes, after a fit of force constants to given forces (24 atoms, 210 three-phonon q-points): 6.6 min on 16 vCPUs (AMD EPYC).", "Together these used 7.0 vCPU-hours."]}}